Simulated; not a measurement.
{"material": "amorphous Y₈₇Ta₁₃ oxide", "family": "amorphous high-κ oxides", "design": {"base": "Y", "second": "Ta", "second_percent": 13, "third": null, "third_percent": 0, "fourth": null, "fourth_percent": 0, "nitrogen": 0}, "nominal_atomic_percent": {"O": 61.98, "Ta": 4.94, "Y": 33.08}, "method": "The learned potential PET-MAD-S 1.6 cooled 6 melts of about 100 atoms (starting temperature 3700 to 4100 K) at 80 to 760 K/ps, with its pressure corrected to DFT's, to 45% of their starting temperature, and then to 300 K in a few ps. r²SCAN+rVV10 then relaxed each glass's atoms and volume at 0 K. Springs kept the hot anions from pairing. So fast a quench leaves more disorder than a real glass has, and the composition may really crystallise or unmix. VASP then calculated the cells in r²SCAN+rVV10 at one k-point, without spin. A cell counts as relaxed if no force is over 0.15 eV/Å. A learned potential proposes how the ions follow a strain or a field, and directions in which it slides are pinned. That can leave one cell's modulus a fifth too high. The moduli are Voigt's averages, an upper bound. Neighbours are counted within 1.32 times the cation's usual distance to its three nearest anions, and their means are over the cations. The mean bond length averages each kind of bond's median. The formation energy is from the elements' crystals and molecules, whose runs had their own cutoff and k-meshes, with no correction. The electrons' responses are plain r²SCAN's. The spectrum is of independent electrons on a finer mesh, with the empty bands raised by HSE06's shift. Tauc's line is fitted where α is 30,000 to 200,000 per cm, and no gap is given where it ends well below the cells' lowest transitions. The index is at 633 nm, from ε∞ in a finite field, with that spectrum's dispersion.", "check_against_measurements": {"summary": "Against measurements on dense films and bulk glasses of oxides and oxynitrides, this method's mean error, and its root-mean-square error in a change, were: density 1% low and 5% (45 cases); Young's modulus 18% low and 21% (29 cases); index 1% high and 3% (34 cases); dielectric constant κ 3% low and 37% (76 cases); Tauc gap 13% low and 23% (31 cases, and 1 with no value). Over amorphous materials of all sorts, they were 1% high and 2% for 50 bond lengths, and 1% high and 13% for 53 coordination numbers. No formation energy or thermal conductivity was compared.", "properties": {"density": {"bar": "met", "least_change_taken_as_resolved": "12%"}, "Young's modulus": {"bar": "missed, with an error in a change of 21% (23% among films), against a bar of 11% and 64% for predicting no change", "least_change_taken_as_resolved": "26%"}, "refractive index": {"bar": "missed, with an error in a change of 4.1% among films, against a bar of 3.5% and 19% for predicting no change", "least_change_taken_as_resolved": "7%"}, "dielectric constant κ": {"bar": "missed, with an error in a change of 37% (45% among films), against a bar of 15% and 90% for predicting no change", "least_change_taken_as_resolved": "57%"}, "Tauc gap": {"bar": "missed, with an error in a change of 23%, against a bar of 9% and 39% for predicting no change", "least_change_taken_as_resolved": "26%"}, "mean bond length": {"bar": "missed, with an error in a change of 2.7% among films, against a bar of 2% and 22% for predicting no change", "least_change_taken_as_resolved": "4%"}, "mean coordination number": {"bar": "missed, with an error in a change of 13% (15% among films), against a bar of 10% and 69% for predicting no change", "least_change_taken_as_resolved": "17%"}}}, "density_g_per_cm3": {"mean": 5.637, "standard_error": 0.048, "cells": 6}, "youngs_modulus_gpa": {"mean": 112.222, "standard_error": 4.312, "cells": 6}, "refractive_index": {"mean": 2.001, "standard_error": 0.012, "cells": 4}, "static_dielectric_constant": {"mean": 18.674, "standard_error": 0.848, "cells": 4}, "tauc_gap_ev": {"mean": 5.144, "standard_error": 0.03, "cells": 4}, "mean_coordination": {"mean": 6.215, "standard_error": 0.057, "cells": 6}, "mean_bond_length_angstrom": {"mean": 2.256, "standard_error": 0.003, "cells": 6}, "formation_energy_ev_per_atom": {"mean": -3.726, "standard_error": 0.008, "cells": 6}, "reuss_lower_bound_on_youngs_modulus_gpa": 94.873, "neighbours": {"O": {"Ta": {"number": 0.454, "median_distance_angstrom": 1.973}, "Y": {"number": 3.355, "median_distance_angstrom": 2.294}}, "Ta": {"O": {"number": 5.633, "median_distance_angstrom": 1.973}}, "Y": {"O": {"number": 6.303, "median_distance_angstrom": 2.294}}}, "spectrum": {"note": "Near and below the gap it includes the defect states that so fast a quench leaves.", "photon_energy_ev": [4.1, 4.6, 5.1, 5.6, 6.1, 6.6, 7.1, 7.6, 8.1], "epsilon_2": [0.0, 0.0, 0.032, 0.297, 1.115, 2.173, 3.207, 4.008, 4.481]}, "notes_on_the_results": {"remarks": ["2 of the 6 melts showed Bragg peaks at first, and ended amorphous only when cooled again, faster.", "HSE06's highest filled and lowest empty levels at Γ, which may be a defect's, lie 5.08, 4.88, 4.74, 5.08 eV apart in the cells. It puts the six levels on each side of the gap 1.07 eV further apart, on average, than r²SCAN does.", "Tauc's line is fitted to the cells' mean r²SCAN spectrum of independent electrons, raised by that much, where α is 30,000 to 200,000 cm⁻¹. α first reaches 10,000 cm⁻¹ at 5.35 eV and 100,000 cm⁻¹ at 6.00 eV.", "The cells' own indices are 2.015, 2.012, 2.011, 1.964, and those cells' mean density is 5.613 g/cm³."]}, "run_times": ["melt and quench on the learned potential PET-MAD-S 1.6 (with VASP's single points, to correct its pressure), 6 runs (100 atoms): 6,618 to 16,768 s each on 4 vCPUs (AMD EPYC).", "r²SCAN+rVV10 relaxation in VASP, 6 runs (100 atoms): 315 to 914 s each on 16 vCPUs (AMD EPYC, Intel Xeon).", "r²SCAN response to a field in VASP, 4 runs (100 atoms): 2,042 to 2,725 s each on 16 vCPUs (AMD EPYC, Intel Xeon).", "r²SCAN+rVV10 force constants in VASP, 4 runs (100 atoms): 308 to 1,225 s each on 16 vCPUs (AMD EPYC, Intel Xeon).", "r²SCAN+rVV10 elastic constants in VASP, 6 runs (100 atoms): 668 to 1,486 s each on 16 vCPUs (AMD EPYC, Intel Xeon).", "HSE06 levels in VASP, 4 runs (100 atoms): 251 to 461 s each on 16 vCPUs (AMD EPYC).", "r²SCAN optical spectrum in VASP, 4 runs (100 atoms): 594 to 2,013 s each on 16 vCPUs (AMD EPYC, Intel Xeon)."]}